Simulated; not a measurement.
{"formula": "In2CrZr2S6", "space_group": "C2/m", "property": "band gap and magnetic moments under pressure", "method": {"name": "r²SCAN, from cells of slightly less and more volume with the shape and atoms relaxed, at 0 K", "program": "dft", "known_error": "In our tests of r²SCAN on nine mostly stiff crystals without moments, the gap's dE/d ln V was on average 1.0 eV from the measured one and its dE/dP 7 meV per GPa, though a soft crystal's error per GPa can be many times that, and those tests say nothing of a magnet's slopes."}, "notes": ["The remaining notes are on the crystal's structure and ground state.", "r²SCAN can choose the wrong magnetic order, or give one to a crystal that really has none."], "caution": "Some of these results are doubtful; see the notes after them.", "values": {"gap_slope_with_pressure_meV_per_GPa": -53.0, "gap_slope_with_log_volume_eV": 2.01, "least_direct_gap_slope_with_log_volume_eV": 2.56, "log_moment_slope_with_log_volume": 0.19, "hydrostatic_bulk_modulus_GPa": 37.9}, "structure": {"cell": {"a": 6.346, "b": 11.029, "c": 7.746, "beta": 105.43}, "sites": [["In", "4g", 0, 0.1656, 0], ["Cr", "2c", 0, 0, 0.5], ["Zr", "4h", 0, 0.33, 0.5], ["S", "4i", 0.26, 0, 0.3156], ["S", "8j", 0.2359, 0.1672, 0.6986]], "relaxed_in": "r²SCAN", "starting_structure": "a calculated one from the Alexandria database"}, "ground_state": {"method": "r²SCAN", "program": "dft", "energy_above_hull_meV_per_atom": 51, "band_gap_eV": 0.1, "magnetic_order": "antiferromagnetic"}, "notes_on_the_results": {"notes": ["With 1% less and more volume (steps of 0.01 in ln V), and the shape and atoms relaxed, in the same magnetic order, the pressure changes by +0.39 and −0.37 GPa, which is a bulk modulus of 37.9 GPa. Each 1% of volume changes a by 0.24%, b by 0.32% and c by 0.41%, and the angles too.", "The r²SCAN gap changes by −20 meV when squeezed and by +20 meV when stretched, so dE/d ln V is 2.01 eV and dE/dP is −53.0 meV per GPa.", "The least direct gap changes by −26 meV when squeezed and by +26 meV when stretched, so its dE/d ln V is 2.56 eV and its dE/dP is −67.6 meV per GPa.", "The integral of the spin density's size, which is 0.38 μB per atom, changes by −0.20% when squeezed and by +0.19% when stretched, so d ln m/d ln V is 0.19.", "Its elastic constants didn't settle whether the structure is mechanically stable, and these results are for it with its symmetry kept.", "The remaining notes are on the crystal's structure and ground state.", "Calculated moments can open a gap as narrow as this crystal's in one that is really a metal, as r²SCAN's do in TaSe₂, though a real gap may also be wider."]}, "run_times": {"this_property": ["r²SCAN relaxation in a fixed cell, 7 runs (22 atoms, 80 k-points, spin-polarised): from 21 s (1 step) to 59 s (5 steps) on 16 vCPUs (AMD EPYC), summing to 4.8 min.", "r²SCAN single point with band energies, 3 runs (22 atoms, 80 k-points, bands at 95 k-points, spin-polarised): 52 to 57 s each on 16 vCPUs (AMD EPYC), summing to 2.7 min.", "Together these used 2.0 vCPU-hours."]}}